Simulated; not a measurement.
{"formula": "BaLuCuFeO5", "space_group": "P4mm", "property": "surface energy and band edges", "of": {"face": "(2 0 1)", "terminations": ["half a plane of O, with Fe at 0.13 Å, O at 0.57 Å, Ba at 0.68 Å, O (out of CuO2) at 1.20 Å and Lu at 1.54 Å beneath it as cut", "CuO (out of CuO2), with half a plane of O at 1.18 Å and Lu at 1.50 Å beneath it as cut"]}, "method": {"name": "r²SCAN+U (U = 2.5 eV on Fe) on a slab", "program": "dft"}, "notes": ["The cut isn't flat, but goes round some atoms.", "The slab's two sides differ, so its energy and stress are their means, and any pair of numbers is in the order of the terminations.", "With a U, the d or f electrons at a face may have several states, and no other was sought.", "The slab is bare and stoichiometric. A learned potential (PET-OMat) chose its cut.", "The remaining notes are on the crystal's structure and ground state.", "r²SCAN binds monovalent Cu in oxides too weakly against divalent Cu and the metal, by about 0.1 eV for each Cu atom in our test against measurement. So it makes Cu₂O unstable against CuO and Cu, though the real one is stable.", "r²SCAN+U can choose the wrong magnetic order, or give one to a crystal that really has none."], "caution": "Some of these results are doubtful; see the notes after them.", "structure": {"cell": {"a": 3.834, "c": 7.784}, "sites": [["Ba", "1a", 0, 0, 0], ["Lu", "1a", 0, 0, 0.4647], ["Cu", "1b", 0.5, 0.5, 0.26], ["Fe", "1b", 0.5, 0.5, 0.7043], ["O", "1b", 0.5, 0.5, 0.9424], ["O", "2c", 0.5, 0, 0.2809], ["O", "2c", 0.5, 0, 0.6346]], "relaxed_in": "r²SCAN+U (U = 2.5 eV on Fe)", "starting_structure": "a calculated one from the Materials Project", "slab": {"atoms": 162, "thickness_A": 16.8, "surface_cell": {"a": 7.67, "b": 16.49, "gamma": 103.4}}}, "values": {"mean_surface_energy_J_per_m2": null, "ionisation_energy_eV": null, "electron_affinity_eV": null}, "ground_state": {"method": "r²SCAN+U", "program": "dft", "energy_above_hull_meV_per_atom": 2, "magnetic_order": "antiferromagnetic"}, "notes_on_the_results": {"notes": ["Those differ slightly, which adds to the error of any difference between the runs, and can by itself fail a check.", "As cut, the slab has an electric field inside, from a polar cut or from charge that passes between its sides, and it wasn't relaxed. Another termination of this face needn't have one. Such a field tilts a slab's levels, and makes its energy depend on its thickness. So its figures are unreliable, and none is given as a value.", "The cut breaks 9.8 Ba–O (2.75 to 2.91 Å), 6.5 Lu–O (2.33 to 2.39 Å), 4.9 Cu–O (1.92 to 2.47 Å) and 3.3 Fe–O (1.99 Å) bonds per nm², besides 6.5 Ba–O (3.43 Å) contacts, for the two new faces together.", "The remaining notes are on the crystal's structure and ground state.", "The crystal has moments on Cu, which has no U, and in our tests on such compounds the gap in r²SCAN+U was typically a third of HSE06's."], "on_the_method": {"known_error": "None applies, since it gives no value."}}, "run_times": {"this_property": ["The learned potential PET-OMat, first guess at the structure, which DFT may not use (18 atoms): 13 s on 4 vCPUs (AMD EPYC).", "The learned potential PET-OMat, screening and relaxations of candidate slabs, 8 runs: from 9 s (at most 96 atoms) to 4.1 min (at most 96 atoms, 9 faces) on 16 vCPUs, summing to 15 min.", "r²SCAN+U single point, 21 runs (spin-polarised): from 38 s (18 atoms, 192 k-points) to 22 min (90 atoms, 32 k-points, cell with vacuum) on 16 vCPUs, summing to 2.5 h.", "r²SCAN+U single point, 7 runs (spin-polarised, cell with vacuum): from 7.2 min (144 atoms, 32 k-points) to 65 min (162 atoms, 32 k-points) on 32 vCPUs, summing to 2.7 h.", "r²SCAN+U single point, 3 runs (18 atoms, spin-polarised): from 1.9 min (144 k-points) to 3.2 min (160 k-points) on 4 vCPUs (Intel Xeon), summing to 7.4 min.", "r²SCAN+U single point (90 atoms, 16 k-points, spin-polarised, cell with vacuum): 46 min on 16 vCPUs (Intel Xeon).", "r²SCAN+U single point (90 atoms, 64 k-points, spin-polarised, cell with vacuum): 2.3 h on 32 vCPUs (Intel Xeon).", "r²SCAN+U relaxation in a fixed cell, 2 runs (90 atoms, spin-polarised, cell with vacuum): 12 min (15 k-points, 6 steps) and 14 min (6 k-points, 7 steps) on 16 vCPUs (Intel Xeon).", "r²SCAN+U relaxation in a fixed cell (144 atoms, 15 k-points, spin-polarised, cell with vacuum, 7 steps): 21 min on 32 vCPUs (Intel Xeon).", "HSE06 single point with band energies (18 atoms, 32 k-points, bands at 2 k-points, spin-polarised): 55 s on 16 vCPUs (Intel Xeon).", "r²SCAN+U single point with band energies, 2 runs (18 atoms, bands at 1 k-point, spin-polarised): 9 s (32 k-points) and 19 s (147 k-points) on 4 vCPUs (AMD EPYC).", "HSE06 single point (90 atoms, 6 k-points, spin-polarised, cell with vacuum): 13 min on 32 vCPUs (Intel Xeon).", "Together these used 243 vCPU-hours.", "These runs were for 9 cuts of its faces together."]}}